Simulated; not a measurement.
{"series": "Core levels of the products of the adsorption of Hf(OiPr)4 on the metals, nitrides and oxides that meet in selective deposition", "what_changes": "the surface", "about": "These values are gathered from the members' own records, and the series may have further members that aren't given here. A pair of members is compared in the methods that have both. The methods disagree on it if two put it in opposite orders, each by more than any stated margin, and it's otherwise too close to tell if one is within that margin. Signs are counted likewise. A percentage is null where the mean size is within the margin. Agreement between methods doesn't show that they're right.", "quantities": [{"quantity": "Hf 4f7/2 binding energy from the clean face's vacuum level, in eV", "methods_and_checks": ["Plane-wave PAW DFT in VASP 6.6.1, as the difference of total energies with and without a core hole, corrected on a surface for the hole's periodic images. Each functional takes the same structure, which r²SCAN+rVV10 in our DFT code relaxed, mostly from a learned potential's proposal. Each element's binding energies are tied to one measured line, so the functionals' agreement on their size shows little, and it's their changes between members that test them. The runs have a frozen core, and on our test molecules r²SCAN's 2p shifts of Al, Si, P and S were on average 6 to 7% larger than all-electron PySCF's, by up to 0.6 eV, and some metals' were off by as large a share or more. A small shift whose initial- and final-state parts nearly cancel can be off by a larger one. A member with unlike atoms of an element gives the sort that its note names. Unless the quantity names an element, that atom can be of another element from one member to the next, as the one that binds comes first. Outside metals each face has its own zero, its vacuum level, so a change of binding energy between faces includes that of their potentials, and spectra wouldn't show it as it stands. Members can differ in their site and coverage, and their own records have the known errors."], "members": [{"member": "amorphous SiO₂ with 4.1 OH per nm²", "note": "4f7/2 of Hf in C12H28HfO4, bonded to 4 O, and to O of the surface; its sort is unchecked against measurements", "r²SCAN": 21.29, "HSE06": 21.31, "PBEsol": 20.94}, {"member": "α-cristobalite SiO₂(101) with 4.9 single silanols per nm²", "note": "4f7/2 of Hf in C12H29HfO4, bonded to 4 O, and to 2 O of the surface; its sort is unchecked against measurements", "r²SCAN": 21.43, "HSE06": 21.47, "PBEsol": 21.07}, {"member": "amorphous SiO₂ with 4.1 Si–CH₃ per nm²", "note": "4f7/2 of Hf in C12H28HfO4, bonded to 4 O, and to O of the surface; its sort is unchecked against measurements", "r²SCAN": 21.23, "HSE06": 21.26, "PBEsol": 20.89}], "agreement": {"margin": 0.1, "all methods": {"on_each_member's_sign": {"agree": 3, "disagree": 0}, "on_each_pair's_order": {"agree": 2, "disagree": 0, "too_close_to_tell": 1}}, "HSE06 against r²SCAN": {"on_each_member's_sign": {"agree": 3, "disagree": 0}, "on_each_pair's_order": {"agree": 2, "disagree": 0, "too_close_to_tell": 1}, "mean_difference": 0.03, "mean_absolute_difference_as_percent_of_the_mean_size": 0.1, "mean_absolute_difference_in_changes_between_members_as_percent_of_their_mean_size": 10.0}, "PBEsol against r²SCAN": {"on_each_member's_sign": {"agree": 3, "disagree": 0}, "on_each_pair's_order": {"agree": 2, "disagree": 0, "too_close_to_tell": 1}, "mean_difference": -0.35, "mean_absolute_difference_as_percent_of_the_mean_size": 1.6, "mean_absolute_difference_in_changes_between_members_as_percent_of_their_mean_size": 10.0}}}, {"quantity": "shift from free Hf(OiPr)4's Hf bonded to 4 O, in eV", "methods_and_checks": ["Plane-wave PAW DFT in VASP 6.6.1, as the difference of total energies with and without a core hole, corrected on a surface for the hole's periodic images. Each functional takes the same structure, which r²SCAN+rVV10 in our DFT code relaxed, mostly from a learned potential's proposal. Each element's binding energies are tied to one measured line, so the functionals' agreement on their size shows little, and it's their changes between members that test them. The runs have a frozen core, and on our test molecules r²SCAN's 2p shifts of Al, Si, P and S were on average 6 to 7% larger than all-electron PySCF's, by up to 0.6 eV, and some metals' were off by as large a share or more. A small shift whose initial- and final-state parts nearly cancel can be off by a larger one. A member with unlike atoms of an element gives the sort that its note names. Unless the quantity names an element, that atom can be of another element from one member to the next, as the one that binds comes first. Outside metals each face has its own zero, its vacuum level, so a change of binding energy between faces includes that of their potentials, and spectra wouldn't show it as it stands. Members can differ in their site and coverage, and their own records have the known errors."], "members": [{"member": "amorphous SiO₂ with 4.1 OH per nm²", "note": "4f7/2 of Hf in C12H28HfO4, bonded to 4 O, and to O of the surface; counted from free Hf(OiPr)4's Hf bonded to 4 O; its sort is unchecked against measurements", "r²SCAN": 0.08, "HSE06": 0.08, "PBEsol": 0.04}, {"member": "α-cristobalite SiO₂(101) with 4.9 single silanols per nm²", "note": "4f7/2 of Hf in C12H29HfO4, bonded to 4 O, and to 2 O of the surface; counted from free Hf(OiPr)4's Hf bonded to 4 O; its sort is unchecked against measurements", "r²SCAN": 0.22, "HSE06": 0.24, "PBEsol": 0.17}, {"member": "amorphous SiO₂ with 4.1 Si–CH₃ per nm²", "note": "4f7/2 of Hf in C12H28HfO4, bonded to 4 O, and to O of the surface; counted from free Hf(OiPr)4's Hf bonded to 4 O; its sort is unchecked against measurements", "r²SCAN": 0.02, "HSE06": 0.03, "PBEsol": 0.0}], "agreement": {"margin": 0.1, "all methods": {"on_each_member's_sign": {"agree": 1, "disagree": 0, "too_close_to_tell": 2}, "on_each_pair's_order": {"agree": 2, "disagree": 0, "too_close_to_tell": 1}}, "HSE06 against r²SCAN": {"on_each_member's_sign": {"agree": 1, "disagree": 0, "too_close_to_tell": 2}, "on_each_pair's_order": {"agree": 2, "disagree": 0, "too_close_to_tell": 1}, "mean_difference": 0.01, "mean_absolute_difference_as_percent_of_the_mean_size": 9.4, "mean_absolute_difference_in_changes_between_members_as_percent_of_their_mean_size": 10.0}, "PBEsol against r²SCAN": {"on_each_member's_sign": {"agree": 1, "disagree": 0, "too_close_to_tell": 2}, "on_each_pair's_order": {"agree": 2, "disagree": 0, "too_close_to_tell": 1}, "mean_difference": -0.0367, "mean_absolute_difference_as_percent_of_the_mean_size": 34.4, "mean_absolute_difference_in_changes_between_members_as_percent_of_their_mean_size": 15.0}}}, {"quantity": "O 1s binding energy from the clean face's vacuum level, in eV", "methods_and_checks": ["Plane-wave PAW DFT in VASP 6.6.1, as the difference of total energies with and without a core hole, corrected on a surface for the hole's periodic images. Each functional takes the same structure, which r²SCAN+rVV10 in our DFT code relaxed, mostly from a learned potential's proposal. Each element's binding energies are tied to one measured line, so the functionals' agreement on their size shows little, and it's their changes between members that test them. The runs have a frozen core, and on our test molecules r²SCAN's 2p shifts of Al, Si, P and S were on average 6 to 7% larger than all-electron PySCF's, by up to 0.6 eV, and some metals' were off by as large a share or more. A small shift whose initial- and final-state parts nearly cancel can be off by a larger one. A member with unlike atoms of an element gives the sort that its note names. Unless the quantity names an element, that atom can be of another element from one member to the next, as the one that binds comes first. Outside metals each face has its own zero, its vacuum level, so a change of binding energy between faces includes that of their potentials, and spectra wouldn't show it as it stands. Members can differ in their site and coverage, and their own records have the known errors."], "members": [{"member": "amorphous SiO₂ with 4.1 OH per nm²", "note": "1s of O in C12H28HfO4, bonded to C and Hf, and to Si of the surface; its sort is unchecked against measurements", "r²SCAN": 538.06, "HSE06": 538.07, "PBEsol": 538.11}, {"member": "α-cristobalite SiO₂(101) with 4.9 single silanols per nm²", "note": "1s of O in C12H29HfO4, bonded to H, C and Hf; its sort is unchecked against measurements", "r²SCAN": 538.43, "HSE06": 538.45, "PBEsol": 538.4}, {"member": "amorphous SiO₂ with 4.1 Si–CH₃ per nm²", "note": "1s of O in C12H28HfO4, bonded to C and Hf, and to Si of the surface; its sort is unchecked against measurements", "r²SCAN": 537.61, "HSE06": 537.6, "PBEsol": 537.63}], "agreement": {"margin": 0.1, "all methods": {"on_each_member's_sign": {"agree": 3, "disagree": 0}, "on_each_pair's_order": {"agree": 3, "disagree": 0}}, "HSE06 against r²SCAN": {"on_each_member's_sign": {"agree": 3, "disagree": 0}, "on_each_pair's_order": {"agree": 3, "disagree": 0}, "mean_difference": 0.00667, "mean_absolute_difference_as_percent_of_the_mean_size": 0.0, "mean_absolute_difference_in_changes_between_members_as_percent_of_their_mean_size": 3.7}, "PBEsol against r²SCAN": {"on_each_member's_sign": {"agree": 3, "disagree": 0}, "on_each_pair's_order": {"agree": 3, "disagree": 0}, "mean_difference": 0.0133, "mean_absolute_difference_as_percent_of_the_mean_size": 0.0, "mean_absolute_difference_in_changes_between_members_as_percent_of_their_mean_size": 9.8}}}, {"quantity": "shift from free Hf(OiPr)4's O bonded to C and Hf, in eV", "methods_and_checks": ["Plane-wave PAW DFT in VASP 6.6.1, as the difference of total energies with and without a core hole, corrected on a surface for the hole's periodic images. Each functional takes the same structure, which r²SCAN+rVV10 in our DFT code relaxed, mostly from a learned potential's proposal. Each element's binding energies are tied to one measured line, so the functionals' agreement on their size shows little, and it's their changes between members that test them. The runs have a frozen core, and on our test molecules r²SCAN's 2p shifts of Al, Si, P and S were on average 6 to 7% larger than all-electron PySCF's, by up to 0.6 eV, and some metals' were off by as large a share or more. A small shift whose initial- and final-state parts nearly cancel can be off by a larger one. A member with unlike atoms of an element gives the sort that its note names. Unless the quantity names an element, that atom can be of another element from one member to the next, as the one that binds comes first. Outside metals each face has its own zero, its vacuum level, so a change of binding energy between faces includes that of their potentials, and spectra wouldn't show it as it stands. Members can differ in their site and coverage, and their own records have the known errors."], "members": [{"member": "amorphous SiO₂ with 4.1 OH per nm²", "note": "1s of O in C12H28HfO4, bonded to C and Hf, and to Si of the surface; counted from free Hf(OiPr)4's O bonded to C and Hf; its sort is unchecked against measurements", "r²SCAN": 1.66, "HSE06": 1.69, "PBEsol": 1.58}, {"member": "α-cristobalite SiO₂(101) with 4.9 single silanols per nm²", "note": "1s of O in C12H29HfO4, bonded to H, C and Hf; counted from free Hf(OiPr)4's O bonded to C and Hf; its sort is unchecked against measurements", "r²SCAN": 2.03, "HSE06": 2.07, "PBEsol": 1.87}, {"member": "amorphous SiO₂ with 4.1 Si–CH₃ per nm²", "note": "1s of O in C12H28HfO4, bonded to C and Hf, and to Si of the surface; counted from free Hf(OiPr)4's O bonded to C and Hf; its sort is unchecked against measurements", "r²SCAN": 1.2, "HSE06": 1.22, "PBEsol": 1.11}], "agreement": {"margin": 0.1, "all methods": {"on_each_member's_sign": {"agree": 3, "disagree": 0}, "on_each_pair's_order": {"agree": 3, "disagree": 0}}, "HSE06 against r²SCAN": {"on_each_member's_sign": {"agree": 3, "disagree": 0}, "on_each_pair's_order": {"agree": 3, "disagree": 0}, "mean_difference": 0.03, "mean_absolute_difference_as_percent_of_the_mean_size": 1.8, "mean_absolute_difference_in_changes_between_members_as_percent_of_their_mean_size": 2.4}, "PBEsol against r²SCAN": {"on_each_member's_sign": {"agree": 3, "disagree": 0}, "on_each_pair's_order": {"agree": 3, "disagree": 0}, "mean_difference": -0.11, "mean_absolute_difference_as_percent_of_the_mean_size": 6.7, "mean_absolute_difference_in_changes_between_members_as_percent_of_their_mean_size": 9.6}}}, {"quantity": "C 1s binding energy from the clean face's vacuum level, in eV", "methods_and_checks": ["Plane-wave PAW DFT in VASP 6.6.1, as the difference of total energies with and without a core hole, corrected on a surface for the hole's periodic images. Each functional takes the same structure, which r²SCAN+rVV10 in our DFT code relaxed, mostly from a learned potential's proposal. Each element's binding energies are tied to one measured line, so the functionals' agreement on their size shows little, and it's their changes between members that test them. The runs have a frozen core, and on our test molecules r²SCAN's 2p shifts of Al, Si, P and S were on average 6 to 7% larger than all-electron PySCF's, by up to 0.6 eV, and some metals' were off by as large a share or more. A small shift whose initial- and final-state parts nearly cancel can be off by a larger one. A member with unlike atoms of an element gives the sort that its note names. Unless the quantity names an element, that atom can be of another element from one member to the next, as the one that binds comes first. Outside metals each face has its own zero, its vacuum level, so a change of binding energy between faces includes that of their potentials, and spectra wouldn't show it as it stands. Members can differ in their site and coverage, and their own records have the known errors."], "members": [{"member": "amorphous SiO₂ with 4.1 OH per nm²", "note": "1s of C in C12H28HfO4, bonded to H, O and 2 C; the mean of 3 at 291.69 and 1 at 292.14 in r²SCAN; its sort is unchecked against measurements", "r²SCAN": 291.81, "HSE06": 291.87, "PBEsol": 291.81}, {"member": "α-cristobalite SiO₂(101) with 4.9 single silanols per nm²", "note": "1s of C in C12H29HfO4, bonded to H, O and 2 C; the mean of 3 at 291.40 and 1 at 292.07 in r²SCAN; its sort is unchecked against measurements", "r²SCAN": 291.57, "HSE06": 291.63, "PBEsol": 291.56}, {"member": "amorphous SiO₂ with 4.1 Si–CH₃ per nm²", "note": "1s of C in C12H28HfO4, bonded to H, O and 2 C; its sort is unchecked against measurements", "r²SCAN": 291.38, "HSE06": 291.44, "PBEsol": 291.4}], "agreement": {"margin": 0.1, "all methods": {"on_each_member's_sign": {"agree": 3, "disagree": 0}, "on_each_pair's_order": {"agree": 3, "disagree": 0}}, "HSE06 against r²SCAN": {"on_each_member's_sign": {"agree": 3, "disagree": 0}, "on_each_pair's_order": {"agree": 3, "disagree": 0}, "mean_difference": 0.06, "mean_absolute_difference_as_percent_of_the_mean_size": 0.0, "mean_absolute_difference_in_changes_between_members_as_percent_of_their_mean_size": 0.0}, "PBEsol against r²SCAN": {"on_each_member's_sign": {"agree": 3, "disagree": 0}, "on_each_pair's_order": {"agree": 3, "disagree": 0}, "mean_difference": 0.00333, "mean_absolute_difference_as_percent_of_the_mean_size": 0.0, "mean_absolute_difference_in_changes_between_members_as_percent_of_their_mean_size": 7.0}}}, {"quantity": "shift from free Hf(OiPr)4's C bonded to H, O and 2 C, in eV", "methods_and_checks": ["Plane-wave PAW DFT in VASP 6.6.1, as the difference of total energies with and without a core hole, corrected on a surface for the hole's periodic images. Each functional takes the same structure, which r²SCAN+rVV10 in our DFT code relaxed, mostly from a learned potential's proposal. Each element's binding energies are tied to one measured line, so the functionals' agreement on their size shows little, and it's their changes between members that test them. The runs have a frozen core, and on our test molecules r²SCAN's 2p shifts of Al, Si, P and S were on average 6 to 7% larger than all-electron PySCF's, by up to 0.6 eV, and some metals' were off by as large a share or more. A small shift whose initial- and final-state parts nearly cancel can be off by a larger one. A member with unlike atoms of an element gives the sort that its note names. Unless the quantity names an element, that atom can be of another element from one member to the next, as the one that binds comes first. Outside metals each face has its own zero, its vacuum level, so a change of binding energy between faces includes that of their potentials, and spectra wouldn't show it as it stands. Members can differ in their site and coverage, and their own records have the known errors."], "members": [{"member": "amorphous SiO₂ with 4.1 OH per nm²", "note": "1s of C in C12H28HfO4, bonded to H, O and 2 C; the mean of 3 at -0.09 and 1 at 0.37 in r²SCAN; counted from free Hf(OiPr)4's C bonded to H, O and 2 C; its sort is unchecked against measurements", "r²SCAN": 0.03, "HSE06": 0.04, "PBEsol": -0.01}, {"member": "α-cristobalite SiO₂(101) with 4.9 single silanols per nm²", "note": "1s of C in C12H29HfO4, bonded to H, O and 2 C; the mean of 3 at -0.38 and 1 at 0.29 in r²SCAN; counted from free Hf(OiPr)4's C bonded to H, O and 2 C; its sort is unchecked against measurements", "r²SCAN": -0.21, "HSE06": -0.21, "PBEsol": -0.26}, {"member": "amorphous SiO₂ with 4.1 Si–CH₃ per nm²", "note": "1s of C in C12H28HfO4, bonded to H, O and 2 C; counted from free Hf(OiPr)4's C bonded to H, O and 2 C; its sort is unchecked against measurements", "r²SCAN": -0.4, "HSE06": -0.4, "PBEsol": -0.42}], "agreement": {"margin": 0.1, "all methods": {"on_each_member's_sign": {"agree": 2, "disagree": 0, "too_close_to_tell": 1}, "on_each_pair's_order": {"agree": 3, "disagree": 0}}, "HSE06 against r²SCAN": {"on_each_member's_sign": {"agree": 2, "disagree": 0, "too_close_to_tell": 1}, "on_each_pair's_order": {"agree": 3, "disagree": 0}, "mean_difference": 0.00333, "mean_absolute_difference_as_percent_of_the_mean_size": 1.6, "mean_absolute_difference_in_changes_between_members_as_percent_of_their_mean_size": 2.3}, "PBEsol against r²SCAN": {"on_each_member's_sign": {"agree": 2, "disagree": 0, "too_close_to_tell": 1}, "on_each_pair's_order": {"agree": 3, "disagree": 0}, "mean_difference": -0.0367, "mean_absolute_difference_as_percent_of_the_mean_size": 17.2, "mean_absolute_difference_in_changes_between_members_as_percent_of_their_mean_size": 7.0}}}, {"quantity": "shift from free Hf(OiPr)4's C bonded to 3 H and C, in eV", "methods_and_checks": ["Plane-wave PAW DFT in VASP 6.6.1, as the difference of total energies with and without a core hole, corrected on a surface for the hole's periodic images. Each functional takes the same structure, which r²SCAN+rVV10 in our DFT code relaxed, mostly from a learned potential's proposal. Each element's binding energies are tied to one measured line, so the functionals' agreement on their size shows little, and it's their changes between members that test them. The runs have a frozen core, and on our test molecules r²SCAN's 2p shifts of Al, Si, P and S were on average 6 to 7% larger than all-electron PySCF's, by up to 0.6 eV, and some metals' were off by as large a share or more. A small shift whose initial- and final-state parts nearly cancel can be off by a larger one. A member with unlike atoms of an element gives the sort that its note names. Unless the quantity names an element, that atom can be of another element from one member to the next, as the one that binds comes first. Outside metals each face has its own zero, its vacuum level, so a change of binding energy between faces includes that of their potentials, and spectra wouldn't show it as it stands. Members can differ in their site and coverage, and their own records have the known errors."], "members": [{"member": "amorphous SiO₂ with 4.1 OH per nm²", "note": "1s of C in C12H28HfO4, bonded to 3 H and C; counted from free Hf(OiPr)4's C bonded to 3 H and C; its sort is unchecked against measurements", "r²SCAN": -0.12, "HSE06": -0.12, "PBEsol": -0.14}, {"member": "α-cristobalite SiO₂(101) with 4.9 single silanols per nm²", "note": "1s of C in C12H29HfO4, bonded to 3 H and C; counted from free Hf(OiPr)4's C bonded to 3 H and C; its sort is unchecked against measurements", "r²SCAN": -0.3, "HSE06": -0.31, "PBEsol": -0.32}, {"member": "amorphous SiO₂ with 4.1 Si–CH₃ per nm²", "note": "1s of C in C12H28HfO4, bonded to 3 H and C; counted from free Hf(OiPr)4's C bonded to 3 H and C; its sort is unchecked against measurements", "r²SCAN": -0.25, "HSE06": -0.25, "PBEsol": -0.27}], "agreement": {"margin": 0.1, "all methods": {"on_each_member's_sign": {"agree": 3, "disagree": 0}, "on_each_pair's_order": {"agree": 2, "disagree": 0, "too_close_to_tell": 1}}, "HSE06 against r²SCAN": {"on_each_member's_sign": {"agree": 3, "disagree": 0}, "on_each_pair's_order": {"agree": 2, "disagree": 0, "too_close_to_tell": 1}, "mean_difference": -0.00333, "mean_absolute_difference_as_percent_of_the_mean_size": 1.5, "mean_absolute_difference_in_changes_between_members_as_percent_of_their_mean_size": 5.6}, "PBEsol against r²SCAN": {"on_each_member's_sign": {"agree": 3, "disagree": 0}, "on_each_pair's_order": {"agree": 2, "disagree": 0, "too_close_to_tell": 1}, "mean_difference": -0.02, "mean_absolute_difference_as_percent_of_the_mean_size": 9.0, "mean_absolute_difference_in_changes_between_members_as_percent_of_their_mean_size": 0.0}}}, {"quantity": "shift from the substrate's own line, of a surface atom that the species has changed, in eV", "methods_and_checks": ["Plane-wave PAW DFT in VASP 6.6.1, as the difference of total energies with and without a core hole, corrected on a surface for the hole's periodic images. Each functional takes the same structure, which r²SCAN+rVV10 in our DFT code relaxed, mostly from a learned potential's proposal. Each element's binding energies are tied to one measured line, so the functionals' agreement on their size shows little, and it's their changes between members that test them. The runs have a frozen core, and on our test molecules r²SCAN's 2p shifts of Al, Si, P and S were on average 6 to 7% larger than all-electron PySCF's, by up to 0.6 eV, and some metals' were off by as large a share or more. A small shift whose initial- and final-state parts nearly cancel can be off by a larger one. A member with unlike atoms of an element gives the sort that its note names. Unless the quantity names an element, that atom can be of another element from one member to the next, as the one that binds comes first. Outside metals each face has its own zero, its vacuum level, so a change of binding energy between faces includes that of their potentials, and spectra wouldn't show it as it stands. Members can differ in their site and coverage, and their own records have the known errors."], "members": [{"member": "amorphous SiO₂ with 4.1 OH per nm²", "note": "2p3/2 of surface Si bonded to 3 O, and to O of the species; its sort is unchecked against measurements", "r²SCAN": -0.06, "HSE06": -0.05, "PBEsol": -0.04}, {"member": "α-cristobalite SiO₂(101) with 4.9 single silanols per nm²", "note": "1s of surface O bonded to Si, and to Hf of the species; its sort is unchecked against measurements", "r²SCAN": -2.01, "HSE06": -2.01, "PBEsol": -1.93}, {"member": "amorphous SiO₂ with 4.1 Si–CH₃ per nm²", "note": "2p3/2 of surface Si bonded to 2 O and C, and to O of the species; its sort is unchecked against measurements", "r²SCAN": -0.71, "HSE06": -0.68, "PBEsol": -0.63}], "agreement": {"margin": 0.1, "all methods": {"on_each_member's_sign": {"agree": 2, "disagree": 0, "too_close_to_tell": 1}, "on_each_pair's_order": {"agree": 3, "disagree": 0}}, "HSE06 against r²SCAN": {"on_each_member's_sign": {"agree": 2, "disagree": 0, "too_close_to_tell": 1}, "on_each_pair's_order": {"agree": 3, "disagree": 0}, "mean_difference": 0.0133, "mean_absolute_difference_as_percent_of_the_mean_size": 1.4, "mean_absolute_difference_in_changes_between_members_as_percent_of_their_mean_size": 1.5}, "PBEsol against r²SCAN": {"on_each_member's_sign": {"agree": 2, "disagree": 0, "too_close_to_tell": 1}, "on_each_pair's_order": {"agree": 3, "disagree": 0}, "mean_difference": 0.06, "mean_absolute_difference_as_percent_of_the_mean_size": 6.5, "mean_absolute_difference_in_changes_between_members_as_percent_of_their_mean_size": 3.1}}}]}